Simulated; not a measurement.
{"formula": "Mg2SeS", "space_group": "I-42d", "property": "Seebeck coefficient against doping and temperature", "of": {"carriers": "electrons"}, "method": {"name": "Boltzmann equation at a constant relaxation time, on HSE06's bands with spin–orbit coupling, as our own script fitted them to its levels and r²SCAN's", "program": "The DFT code and BoltzTraP2 26.3.1", "known_error": "In our only tests with gaps over 1 eV in r²SCAN, on three oxides and TiCoSb, whose gaps reach 2.2 eV, it fell short of all 14 measured coefficients, typically by a third."}, "notes": ["BoltzTraP2 interpolated the bands from 98 k-points that symmetry leaves distinct, and misses further points near the edges by about 1 meV.", "Each mass is that of one parabolic band with as many electrons and the same conductivity or Seebeck coefficient.", "The values without an axis are for grains of all orientations side by side.", "While one sign of carrier conducts, the coefficient depends on how the relaxation time changes with energy, and not on its length. The second set of values has scattering in proportion to the density of states, which in doped crystals missed measurements by more, nearly always falling short, and sometimes had the wrong sign.", "Doping only moves the Fermi level in the static crystal's bands, which is crude at 10²¹ per cm³. Phonon drag and polarons are left out, and whether the crystal can be so doped or so heated isn't calculated.", "The remaining notes are on the crystal's structure and ground state.", "The gap in r²SCAN is typically 20 to 30% too narrow, by our tests."], "caution": "Some of these results are doubtful; see the notes after them.", "values": {"net_doping_per_cm3": [1e+18, 1e+19, 1e+20, 1e+21], "seebeck_coefficient_microvolt_per_K": {"300 K": [-308, -131, -34, null], "600 K": [-398, -208, -71, null], "900 K": [-456, -263, -115, null]}, "seebeck_coefficient_with_scattering_by_density_of_states_microvolt_per_K": {"300 K": [-260, -95, -16, null], "600 K": [-347, -162, -31, null], "900 K": [-398, -206, -47, null]}, "seebeck_coefficient_by_axis_microvolt_per_K": {"a": {"300 K": [-308, -131, -34, null], "600 K": [-398, -208, -72, null], "900 K": [-456, -263, -115, null]}, "c": {"300 K": [-309, -132, -33, null], "600 K": [-398, -208, -71, null], "900 K": [-456, -263, -115, null]}}, "conductivity_over_relaxation_time_1e18_per_ohm_m_s": {"300 K": [0.12, 1.1, 10, null], "600 K": [0.11, 1.1, 9.9, null], "900 K": [0.11, 1.1, 9.6, null]}, "conductivity_over_relaxation_time_by_axis_1e18_per_ohm_m_s": {"a": {"300 K": [0.12, 1.1, 10, null], "600 K": [0.11, 1.1, 9.9, null], "900 K": [0.11, 1.1, 9.6, null]}, "c": {"300 K": [0.12, 1.1, 10, null], "600 K": [0.11, 1.1, 9.8, null], "900 K": [0.11, 1.1, 9.5, null]}}, "fermi_level_above_the_conduction_band_bottom_eV": {"300 K": [-0.02, 0.06, 0.31, null], "600 K": [-0.11, 0.03, 0.3, null], "900 K": [-0.21, -0.02, 0.27, null]}, "conductivity_mass_in_electron_masses": {"300 K": [0.24, 0.25, 0.28, null], "600 K": [0.25, 0.25, 0.29, null], "900 K": [0.26, 0.26, 0.29, null]}, "seebeck_mass_in_electron_masses": {"300 K": [0.23, 0.24, 0.24, null], "600 K": [0.24, 0.24, 0.26, null], "900 K": [0.25, 0.25, 0.31, null]}, "highest_power_factor_over_relaxation_time_1e10_W_per_m_K2_s": {"300 K": 2.0, "600 K": 10, "900 K": 25}, "doping_at_that_power_factor_per_cm3": {"300 K": 1e+19, "600 K": 3e+20, "900 K": 3e+20}, "seebeck_coefficient_at_that_power_factor_microvolt_per_K": {"300 K": -129, "600 K": -67, "900 K": -98}, "with_a_coefficient_of_at_least_100_microvolt_per_K": {"highest_power_factor_over_relaxation_time_1e10_W_per_m_K2_s": {"600 K": 5.5, "900 K": 19}, "doping_at_that_power_factor_per_cm3": {"600 K": 3e+19, "900 K": 2e+20}, "seebeck_coefficient_at_that_power_factor_microvolt_per_K": {"600 K": -132, "900 K": -100}}, "gap_of_these_bands_eV": 3.89}, "structure": {"cell": {"a": 5.806, "c": 11.587}, "sites": [["Mg", "8d", 0.266, 0.25, 0.125], ["Se", "4a", 0, 0, 0], ["S", "4b", 0, 0, 0.5]], "relaxed_in": "r²SCAN", "starting_structure": "a calculated one from the Alexandria database"}, "ground_state": {"method": "r²SCAN", "program": "dft", "energy_above_hull_meV_per_atom": 22, "magnetic_order": "none"}, "notes_on_the_results": {"notes": ["The bands are r²SCAN's, corrected by a fit to HSE06's own levels at 53 k-points. Near the edges the fit misses a point that is left out of it by about 2 meV, on average.", "The bands have a gap of 3.89 eV, against a gap of 3.57 eV in r²SCAN with spin–orbit coupling.", "Within 0.3 eV of their bottom, the conduction bands have minima at Γ (one valley).", "A null Seebeck coefficient at one doping is where the Fermi level would lie over 0.5 eV beyond the gap, which wasn't calculated.", "The highest power factor is sought among the dopings of 10¹⁷ to 10²¹ per cm³ that give the coefficient the carriers' own sign, and leave the Fermi level within 0.5 eV of the gap. At 600 and 900 K it is still rising at one of those limits. At 600 and 900 K its coefficient is under 100 μV/K in size, so the carriers' own conduction of heat would leave a poor thermoelectric."]}, "run_times": {"this_property": ["r²SCAN+SOC single point with band energies, 3 runs (8 atoms, 75 k-points): from 8 s (bands at 27 k-points) to 15 s (bands at 75 k-points) on 16 vCPUs (AMD EPYC), summing to 31 s.", "r²SCAN+SOC single point with band energies, 2 runs (8 atoms, 75 k-points): 16 s (bands at 8 k-points) and 40 s (bands at 5 k-points) on 4 vCPUs.", "Gaussian-process model of a hybrid's correction to the bands, 3 runs: 1 to 2 s each on 4 vCPUs (Intel Xeon), summing to 5 s.", "HSE06+SOC single point with band energies, 2 runs (8 atoms, 16 k-points, light settings): 1.9 min (bands at 20 k-points) and 1.9 min (bands at 28 k-points) on 16 vCPUs (AMD EPYC).", "BoltzTraP2, band interpolation and Boltzmann transport (8 atoms, 18 bands, 98 irreducible k-points): 6 s on 4 vCPUs (Intel Xeon).", "BoltzTraP2, band interpolation and search for valleys (8 atoms, 18 bands, 98 irreducible k-points): 2 s on 4 vCPUs (Intel Xeon).", "Together these used 74 vCPU-minutes."]}}